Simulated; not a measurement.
{"formula": "IrPd", "space_group": "Pmmn", "property": "Bader charges", "method": {"name": "r²SCAN, with Bader's analysis of the density", "program": "our DFT code", "known_error": "In our tests on over 100 crystals, our DFT code's and VASP's mean charges of an element differed by 0.01 e in the median, and by about 0.3 e at most, in perchlorates, where our DFT code's match a calculation with all the electrons."}, "notes": ["A Bader charge is not an oxidation state: in a salt it's usually smaller, and in an alloy it also counts how the atoms share the space.", "Our own script averages the atoms' charges, and gives any maximum of the density on a bond between two like atoms of a non-metal or metalloid to those atoms.", "Electrons between the atoms, as in an electride, count as an atom's unless the density has a maximum there.", "The values leave out spin–orbit coupling."], "structure": {"origin_choice": 2, "cell": {"a": 2.743, "b": 3.842, "c": 5.503}, "sites": [["Ir", "2a", 0.25, 0.25, 0.1103], ["Pd", "2a", 0.25, 0.25, 0.6249]], "relaxed_in": "r²SCAN", "starting_structure": "a calculated one from the Alexandria database"}, "values": {"mean_charges_e": {"Ir": 0.0, "Pd": 0.0}, "mean_basin_volumes_Å3": {"Ir": 15.1, "Pd": 13.9}}, "ground_state": {"method": "r²SCAN", "program": "our DFT code", "energy_above_hull_meV_per_atom": 81, "magnetic_order": "none"}, "run_times": {"this_property": ["Our DFT code, r²SCAN single point with Bader charges (4 atoms, 3,564 k-points): 47 s on 4 vCPUs (Intel Xeon)."]}}